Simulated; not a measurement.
{"formula": "YCu4Zn8", "space_group": "I4/mmm", "property": "orbital make-up of the electronic states", "method": {"name": "r²SCAN, with Löwdin's projections of the states", "program": "our DFT code", "known_error": "In our tests on 61 crystals, our DFT code and VASP agreed within 0.05 eV on a centre and 1 point on a share nine times in ten, but another choice of orbitals often changes a share by 10 to 60% of itself, and typically moves a centre by 0.1 eV, or by 0.3 for an early metal's d and 0.7 for a metal's p."}, "notes": ["Our DFT code projects the states on free atoms' orbitals, made orthogonal by Löwdin's method, and our own script averages over energy, so counts and shares are approximate.", "A shell's centre is the mean energy of the middle 80% of its filled states, over all its element's atoms, and its marks are the means around their 10% and 90% points. Its count includes its share of the bonds, so a formally empty shell has one too.", "In our tests against measurement (in arXiv:1505.05245 and arXiv:2007.11150), r²SCAN put the d states of Zn and Cd 1.6 to 3.2 eV too high.", "Energies are from the Fermi level, and states are counted down to −12 eV, or −17 for Y 4d and Zn 3d. A shell may have gaps between its marks, so its centre is a mean and needn't be a level. Weight in a distant band can pull a mark far out, and the centre too.", "Densities of states are of both spins, and are converged to about 5%, except beside narrow peaks and in dips. Those at the Fermi level are averaged over about 0.1 eV, so beside a steep edge they take in its tail.", "The d shell of Y is wide enough to take in part of the neighbours' states, so its weight in the filled states and at the Fermi level can be too high."], "caution": "Some of these results are doubtful; see the notes after them.", "structure": {"cell": {"a": 8.689, "c": 4.895}, "sites": [["Y", "2a", 0, 0, 0], ["Cu", "8f", 0.25, 0.25, 0.25], ["Zn", "8i", 0.3493, 0, 0], ["Zn", "8j", 0.2798, 0.5, 0]], "relaxed_in": "r²SCAN", "starting_structure": "a calculated one from the Alexandria database"}, "values": {"filled_shells": {"Y 4d": {"electrons_per_atom": 2.9, "centre_eV": -2.22, "lower_mark_eV": -6.6, "upper_mark_eV": -0.2}, "Cu 3d": {"electrons_per_atom": 9.8, "centre_eV": -3.35, "lower_mark_eV": -4.4, "upper_mark_eV": -2.4}, "Zn 3d": {"electrons_per_atom": 10.0, "centre_eV": -7.54, "lower_mark_eV": -8.0, "upper_mark_eV": -7.0}}, "states_at_the_fermi_level_per_eV_per_atom": 0.41, "mean_states_per_eV_per_atom_in_ranges_from_the_fermi_level": {"−1.5 to 0 eV": 0.38, "−0.3 to 0 eV": 0.45, "0 to 0.3 eV": 0.37, "0 to 1.5 eV": 0.25}, "shares_at_the_fermi_level_percent": {"Y 4d": 27, "Cu 3d": 9, "Zn 3d": 1, "the rest": 63}, "states_at_the_fermi_level_per_eV_per_atom_of_its_element": {"Y 4d": 1.42, "Cu 3d": 0.13, "Zn 3d": 0.009}}, "ground_state": {"method": "r²SCAN", "program": "our DFT code", "energy_above_hull_meV_per_atom": 14, "magnetic_order": "none"}, "notes_on_the_results": {"notes": ["Within 1.5 eV of the Fermi level the density of states, per eV and atom and averaged over about 0.1 eV, is highest (0.46) at −0.15 eV. Within 1.5 eV of the Fermi level it is lowest (0.19) at +1.00 eV.", "The rest of the states lies in shells that aren't named, such as most elements' outer s, or in no orbital, as between the atoms. At the Fermi level it is so large that the named shells are a poor description. Most metals' empty p shells aren't projected on, so their neighbours' counts and shares take in part of that weight."]}, "run_times": {"this_property": ["Our DFT code, r²SCAN single point with density of states (13 atoms, 8×8×8 k-mesh, 16×16×16 k-mesh for the density of states): 37 s on 16 vCPUs (AMD EPYC)."]}}